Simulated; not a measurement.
{"material": "amorphous La₀.₅Ta₀.₅O₁.₂₂N₀.₅₂ on 4H-SiC", "family": "amorphous insulators on GaN and silicon carbide", "design": {"channel": "4H-SiC", "host": "Ta", "guest": "La", "share": 0.5, "nitrogen": 0.3}, "what": "one periodic stack of amorphous La₀.₅Ta₀.₅O₁.₂₂N₀.₅₂ and 4H-SiC(0001), with two interfaces", "formula": "La16Ta16C120H24N20O46Si120", "method": "Quenched from the melt with the learned potential PET-MAD, and partly relaxed in r²SCAN with the channel's inner planes held. The barriers use this stack's line-up, HSE06 edges for the channel, and dielectric-dependent PBE0 edges for the vibrating glass. The channel is two mirrored halves, whose backs are capped with hydrogen and face each other across a gap.", "check_against_measurements": {"summary": "Barriers for holes were compared with 18 photoemission values from three groups, mostly of simple oxides on GaN. A change of insulator within one group's values was 0.63 eV off, against 1.03 eV for predicting no change, but among the metal oxides alone it was hardly better than predicting no change. Barriers for electrons failed the same check (1.6 eV off, no better than no change), and oxynitrides, the interface's own dipole and the other properties are unchecked.", "properties": {"barrier for holes": {"bar": "missed, with an error in a change of 0.63 eV, where 0.5 was allowed and predicting no change gives 1.03", "least_change_taken_as_resolved": "0.65 eV"}}, "failed": {"barrier for electrons": "an error in a change of 1.63 eV, against a bar of 0.50 and 1.60 for predicting no change"}}, "known_limit": "Against 12 measured cases on GaN and SiC, ten of this method's conduction edges were within about 0.8 eV, as often high as low. MgO's was about 3 eV too low, and that of an oxide of Al and Ti 1.5 eV too high. So a change in the barrier for electrons between insulators was no better than predicting none.", "caveats": ["By our own rule, a cell is partly crystallised if its cations' strongest Bragg peak is over half a perfect crystal's. Glassy ones have 0.15 to 0.4 of it, and some lie between.", "The hybrid's gaps of these glasses can miss those of real films by about 2 eV either way. Silica's is 9.9 eV against a measured 8.9 (Afanas'ev and Stesmans, 2000), and MgO's barriers on GaN are 2.3 eV for holes and 0.1 for electrons, against a measured 1.2 and 2.8 (Supardan and colleagues, 2019)."], "quench_ps": 13.8, "partly_crystallised": false, "strongest_bragg_peak_of_the_cations": 0.324, "barriers_ev": {"electrons": -0.24, "holes": 1.35}, "r2scan_gap_at_one_k_point_ev": 1.183, "largest_force_left_ev_angstrom": 0.129, "structure_from_learned_potential": {"lattice_angstrom": [[9.228, 5.328, 0.0], [-9.228, 5.328, 0.0], [0.0, 0.0, 45.803]], "sites_fractional": [["Si", 0.0063, 0.5056, 0.599], ["Si", 0.1684, 0.8386, 0.6002], ["Si", 0.0017, 0.0033, 0.5986], ["Si", 0.1701, 0.3392, 0.5963], ["Si", 0.3407, 0.675, 0.5998], ["Si", 0.3365, 0.1748, 0.5973], ["Si", 0.5038, 0.5063, 0.5969], ["Si", 0.6742, 0.8372, 0.5986], ["Si", 0.502, 0.0072, 0.5993], ["Si", 0.6693, 0.3415, 0.5986], ["Si", 0.8366, 0.6677, 0.5983], ["Si", 0.8381, 0.1686, 0.5996], ["C", 0.1719, 0.6731, 0.5856], ["C", 0.3342, 0.0048, 0.5848], ["C", 0.1678, 0.1697, 0.5843], ["C", 0.3366, 0.5069, 0.5844], ["C", 0.5059, 0.84, 0.5854], ["C", 0.5022, 0.3383, 0.5834], ["C", 0.6709, 0.67, 0.5841], ["C", 0.8375, 0.0043, 0.5843], ["C", 0.671, 0.1722, 0.5858], ["C", 0.8386, 0.5031, 0.5843], ["C", 0.0025, 0.837, 0.5849], ["C", 0.0017, 0.3369, 0.5846], ["Si", 0.1676, 0.6682, 0.5441], ["Si", 0.3332, 0.0005, 0.5437], ["Si", 0.1666, 0.167, 0.5431], ["Si", 0.3334, 0.5012, 0.5432], ["Si", 0.5009, 0.8346, 0.544], ["Si", 0.5005, 0.3339, 0.5429], ["Si", 0.6675, 0.6673, 0.5433], ["Si", 0.8338, 0.0006, 0.5435], ["Si", 0.6675, 0.1674, 0.5441], ["Si", 0.8343, 0.5003, 0.5435], ["Si", 0.0006, 0.8339, 0.5437], ["Si", 1.0, 0.3337, 0.5434], ["C", 0.1667, 0.5, 0.5297], ["C", 0.3333, 0.8333, 0.5297], ["C", 0.1667, 1.0, 0.5297], ["C", 0.3333, 0.3333, 0.5297], ["C", 0.5, 0.6667, 0.5297], ["C", 0.5, 0.1667, 0.5297], ["C", 0.6667, 0.5, 0.5297], ["C", 0.8333, 0.8333, 0.5297], ["C", 0.6667, 1.0, 0.5297], ["C", 0.8333, 0.3333, 0.5297], ["C", 0.0, 0.6667, 0.5297], ["C", 0.0, 0.1667, 0.5297], ["Si", 0.1667, 0.5, 0.4884], ["Si", 0.3333, 0.8333, 0.4884], ["Si", 0.1667, 1.0, 0.4884], ["Si", 0.3333, 0.3333, 0.4884], ["Si", 0.5, 0.6667, 0.4884], ["Si", 0.5, 0.1667, 0.4884], ["Si", 0.6667, 0.5, 0.4884], ["Si", 0.8333, 0.8333, 0.4884], ["Si", 0.6667, 1.0, 0.4884], ["Si", 0.8333, 0.3333, 0.4884], ["Si", 0.0, 0.6667, 0.4884], ["Si", 0.0, 0.1667, 0.4884], ["C", 0.1667, 0.6667, 0.4746], ["C", 0.3333, 0.0, 0.4746], ["C", 0.1667, 0.1667, 0.4746], ["C", 0.3333, 0.5, 0.4746], ["C", 0.5, 0.8333, 0.4746], ["C", 0.5, 0.3333, 0.4746], ["C", 0.6667, 0.6667, 0.4746], ["C", 0.8333, 0.0, 0.4746], ["C", 0.6667, 0.1667, 0.4746], ["C", 0.8333, 0.5, 0.4746], ["C", 0.0, 0.8333, 0.4746], ["C", 0.0, 0.3333, 0.4746], ["Si", 0.1667, 0.6667, 0.4334], ["Si", 0.3333, 0.0, 0.4334], ["Si", 0.1667, 0.1667, 0.4334], ["Si", 0.3333, 0.5, 0.4334], ["Si", 0.5, 0.8333, 0.4334], ["Si", 0.5, 0.3333, 0.4334], ["Si", 0.6667, 0.6667, 0.4334], ["Si", 0.8333, 0.0, 0.4334], ["Si", 0.6667, 0.1667, 0.4334], ["Si", 0.8333, 0.5, 0.4334], ["Si", 0.0, 0.8333, 0.4334], ["Si", 0.0, 0.3333, 0.4334], ["C", 1.0, 0.5, 0.4198], ["C", 0.1667, 0.8333, 0.4198], ["C", 0.0, 0.0, 0.4198], ["C", 0.1667, 0.3333, 0.4198], ["C", 0.3333, 0.6667, 0.4198], ["C", 0.3333, 0.1667, 0.4198], ["C", 0.5, 0.5, 0.4198], ["C", 0.6667, 0.8333, 0.4198], ["C", 0.5, 1.0, 0.4198], ["C", 0.6667, 0.3333, 0.4198], ["C", 0.8333, 0.6667, 0.4198], ["C", 0.8333, 0.1667, 0.4198], ["Si", 1.0, 0.5, 0.3784], ["Si", 0.1667, 0.8333, 0.3784], ["Si", 0.0, 0.0, 0.3784], ["Si", 0.1667, 0.3333, 0.3784], ["Si", 0.3333, 0.6667, 0.3784], ["Si", 0.3333, 0.1667, 0.3784], ["Si", 0.5, 0.5, 0.3784], ["Si", 0.6667, 0.8333, 0.3784], ["Si", 0.5, 1.0, 0.3784], ["Si", 0.6667, 0.3333, 0.3784], ["Si", 0.8333, 0.6667, 0.3784], ["Si", 0.8333, 0.1667, 0.3784], ["C", 0.1667, 0.6667, 0.3646], ["C", 0.3333, 0.0, 0.3646], ["C", 0.1667, 0.1667, 0.3646], ["C", 0.3333, 0.5, 0.3646], ["C", 0.5, 0.8333, 0.3646], ["C", 0.5, 0.3333, 0.3646], ["C", 0.6667, 0.6667, 0.3646], ["C", 0.8333, 0.0, 0.3646], ["C", 0.6667, 0.1667, 0.3646], ["C", 0.8333, 0.5, 0.3646], ["C", 0.0, 0.8333, 0.3646], ["C", 0.0, 0.3333, 0.3646], ["H", 0.1667, 0.6667, 0.3413], ["H", 0.3333, 0.0, 0.3413], ["H", 0.1667, 0.1667, 0.3413], ["H", 0.3333, 0.5, 0.3413], ["H", 0.5, 0.8333, 0.3413], ["H", 0.5, 0.3333, 0.3413], ["H", 0.6667, 0.6667, 0.3413], ["H", 0.8333, 0.0, 0.3413], ["H", 0.6667, 0.1667, 0.3413], ["H", 0.8333, 0.5, 0.3413], ["H", 0.0, 0.8333, 0.3413], ["H", 0.0, 0.3333, 0.3413], ["Si", 0.9964, 0.5041, 0.9995], ["Si", 0.1637, 0.8347, 0.0006], ["Si", 0.0032, 0.0031, 0.0004], ["Si", 0.1689, 0.3337, 0.9999], ["Si", 0.3294, 0.6666, 0.9938], ["Si", 0.3336, 0.1679, 0.001], ["Si", 0.4991, 0.499, 0.0004], ["Si", 0.6704, 0.8363, 0.0007], ["Si", 0.5025, 0.0034, 0.9987], ["Si", 0.6638, 0.332, 0.0012], ["Si", 0.8319, 0.6664, 0.0001], ["Si", 0.8367, 0.1691, 0.0007], ["C", 0.1664, 0.6675, 0.0124], ["C", 0.335, 0.0009, 0.0133], ["C", 0.1675, 0.1679, 0.0144], ["C", 0.3325, 0.5031, 0.0125], ["C", 0.4986, 0.8333, 0.0112], ["C", 0.499, 0.3328, 0.0145], ["C", 0.6664, 0.6678, 0.0139], ["C", 0.8363, 0.0027, 0.0141], ["C", 0.6677, 0.1666, 0.0139], ["C", 0.8308, 0.5, 0.0144], ["C", 0.9975, 0.8344, 0.0139], ["C", 0.0022, 0.3376, 0.0129], ["Si", 0.1673, 0.6665, 0.0541], ["Si", 0.334, 0.0001, 0.0548], ["Si", 0.1669, 0.167, 0.0553], ["Si", 0.333, 0.5014, 0.0541], ["Si", 0.4987, 0.8326, 0.0538], ["Si", 0.4997, 0.3332, 0.0553], ["Si", 0.6666, 0.6669, 0.055], ["Si", 0.8339, 0.0004, 0.0552], ["Si", 0.6666, 0.1662, 0.0551], ["Si", 0.8332, 0.5002, 0.0552], ["Si", 0.9993, 0.8333, 0.055], ["Si", 0.0007, 0.3346, 0.0547], ["C", 0.1667, 0.5, 0.0686], ["C", 0.3333, 0.8333, 0.0686], ["C", 0.1667, 1.0, 0.0686], ["C", 0.3333, 0.3333, 0.0686], ["C", 0.5, 0.6667, 0.0686], ["C", 0.5, 0.1667, 0.0686], ["C", 0.6667, 0.5, 0.0686], ["C", 0.8333, 0.8333, 0.0686], ["C", 0.6667, 1.0, 0.0686], ["C", 0.8333, 0.3333, 0.0686], ["C", 0.0, 0.6667, 0.0686], ["C", 0.0, 0.1667, 0.0686], ["Si", 0.1667, 0.5, 0.1099], ["Si", 0.3333, 0.8333, 0.1099], ["Si", 0.1667, 1.0, 0.1099], ["Si", 0.3333, 0.3333, 0.1099], ["Si", 0.5, 0.6667, 0.1099], ["Si", 0.5, 0.1667, 0.1099], ["Si", 0.6667, 0.5, 0.1099], ["Si", 0.8333, 0.8333, 0.1099], ["Si", 0.6667, 1.0, 0.1099], ["Si", 0.8333, 0.3333, 0.1099], ["Si", 0.0, 0.6667, 0.1099], ["Si", 0.0, 0.1667, 0.1099], ["C", 0.1667, 0.6667, 0.1237], ["C", 0.3333, 0.0, 0.1237], ["C", 0.1667, 0.1667, 0.1237], ["C", 0.3333, 0.5, 0.1237], ["C", 0.5, 0.8333, 0.1237], ["C", 0.5, 0.3333, 0.1237], ["C", 0.6667, 0.6667, 0.1237], ["C", 0.8333, 0.0, 0.1237], ["C", 0.6667, 0.1667, 0.1237], ["C", 0.8333, 0.5, 0.1237], ["C", 0.0, 0.8333, 0.1237], ["C", 0.0, 0.3333, 0.1237], ["Si", 0.1667, 0.6667, 0.1649], ["Si", 0.3333, 0.0, 0.1649], ["Si", 0.1667, 0.1667, 0.1649], ["Si", 0.3333, 0.5, 0.1649], ["Si", 0.5, 0.8333, 0.1649], ["Si", 0.5, 0.3333, 0.1649], ["Si", 0.6667, 0.6667, 0.1649], ["Si", 0.8333, 0.0, 0.1649], ["Si", 0.6667, 0.1667, 0.1649], ["Si", 0.8333, 0.5, 0.1649], ["Si", 0.0, 0.8333, 0.1649], ["Si", 0.0, 0.3333, 0.1649], ["C", 1.0, 0.5, 0.1785], ["C", 0.1667, 0.8333, 0.1785], ["C", 0.0, 0.0, 0.1785], ["C", 0.1667, 0.3333, 0.1785], ["C", 0.3333, 0.6667, 0.1785], ["C", 0.3333, 0.1667, 0.1785], ["C", 0.5, 0.5, 0.1785], ["C", 0.6667, 0.8333, 0.1785], ["C", 0.5, 1.0, 0.1785], ["C", 0.6667, 0.3333, 0.1785], ["C", 0.8333, 0.6667, 0.1785], ["C", 0.8333, 0.1667, 0.1785], ["Si", 1.0, 0.5, 0.2199], ["Si", 0.1667, 0.8333, 0.2199], ["Si", 0.0, 0.0, 0.2199], ["Si", 0.1667, 0.3333, 0.2199], ["Si", 0.3333, 0.6667, 0.2199], ["Si", 0.3333, 0.1667, 0.2199], ["Si", 0.5, 0.5, 0.2199], ["Si", 0.6667, 0.8333, 0.2199], ["Si", 0.5, 1.0, 0.2199], ["Si", 0.6667, 0.3333, 0.2199], ["Si", 0.8333, 0.6667, 0.2199], ["Si", 0.8333, 0.1667, 0.2199], ["C", 0.1667, 0.6667, 0.2337], ["C", 0.3333, 0.0, 0.2337], ["C", 0.1667, 0.1667, 0.2337], ["C", 0.3333, 0.5, 0.2337], ["C", 0.5, 0.8333, 0.2337], ["C", 0.5, 0.3333, 0.2337], ["C", 0.6667, 0.6667, 0.2337], ["C", 0.8333, 0.0, 0.2337], ["C", 0.6667, 0.1667, 0.2337], ["C", 0.8333, 0.5, 0.2337], ["C", 0.0, 0.8333, 0.2337], ["C", 0.0, 0.3333, 0.2337], ["H", 0.1667, 0.6667, 0.257], ["H", 0.3333, 0.0, 0.257], ["H", 0.1667, 0.1667, 0.257], ["H", 0.3333, 0.5, 0.257], ["H", 0.5, 0.8333, 0.257], ["H", 0.5, 0.3333, 0.257], ["H", 0.6667, 0.6667, 0.257], ["H", 0.8333, 0.0, 0.257], ["H", 0.6667, 0.1667, 0.257], ["H", 0.8333, 0.5, 0.257], ["H", 0.0, 0.8333, 0.257], ["H", 0.0, 0.3333, 0.257], ["N", 0.1605, 0.0314, 0.7573], ["O", 0.019, 0.1411, 0.9162], ["La", 0.8103, 0.073, 0.7409], ["O", 0.0049, 0.1824, 0.7738], ["N", 0.7698, 0.2741, 0.7519], ["O", 0.8434, 0.6662, 0.6334], ["N", 0.4256, 0.0914, 0.7428], ["O", 0.55, 0.889, 0.8436], ["O", 0.2595, 0.0989, 0.8153], ["Ta", 0.6063, 0.2143, 0.7196], ["La", 0.9296, 0.8184, 0.6686], ["Ta", 0.0375, 0.3381, 0.8393], ["N", 0.8129, 0.6344, 0.8537], ["O", 0.2464, 0.0723, 0.9087], ["Ta", 0.742, 0.3018, 0.7914], ["Ta", 0.2211, 0.9674, 0.7214], ["N", 0.6616, 0.3611, 0.6353], ["O", 0.9135, 0.3794, 0.8171], ["La", 0.1839, 0.328, 0.7431], ["O", 0.0224, 0.4723, 0.6976], ["O", 0.694, 0.8466, 0.9648], ["La", 0.2905, 0.8646, 0.9309], ["Ta", 0.5184, 0.5978, 0.706], ["N", 0.703, 0.0185, 0.9128], ["Ta", 0.6302, 0.5317, 0.873], ["N", 0.5516, 0.6551, 0.8754], ["O", 0.0527, 0.9305, 0.8562], ["Ta", 0.8428, 0.987, 0.9361], ["O", 0.8276, 0.6506, 0.9645], ["La", 0.3383, 0.6579, 0.8473], ["O", 0.0991, 0.4431, 0.8734], ["O", 0.5023, 0.4928, 0.9655], ["N", 0.4893, 0.0141, 0.6365], ["O", 0.2177, 0.4157, 0.8236], ["N", 0.6844, 0.1115, 0.7018], ["O", 0.8501, 0.1692, 0.6353], ["Ta", 0.408, 0.6923, 0.7586], ["O", 0.3522, 0.6803, 0.6352], ["O", 0.7073, 0.1064, 0.8006], ["O", 0.9781, 0.5065, 0.9634], ["O", 0.0779, 0.7164, 0.9005], ["O", 0.5593, 0.8934, 0.7589], ["La", 0.7617, 0.9015, 0.8674], ["N", 0.5048, 0.5878, 0.7483], ["O", 0.7035, 0.7396, 0.6935], ["N", 0.1721, 0.8516, 0.6381], ["O", 0.4987, 0.5033, 0.6324], ["Ta", 0.6073, 0.8972, 0.8037], ["O", 0.4189, 0.699, 0.7017], ["La", 0.5238, 0.6465, 0.9326], ["Ta", 0.2054, 0.1846, 0.9355], ["N", 0.338, 0.1928, 0.6356], ["O", 0.4943, 0.2051, 0.6837], ["La", 0.5844, 0.9047, 0.6671], ["O", 0.7832, 0.5029, 0.7826], ["O", 0.1471, 0.7169, 0.84], ["La", 0.8274, 0.3335, 0.6655], ["O", 0.2066, 0.5732, 0.7508], ["La", 0.5883, 0.5251, 0.7967], ["Ta", 0.7897, 0.4795, 0.9407], ["O", 0.1552, 0.8433, 0.9655], ["N", 0.7519, 0.8499, 0.8062], ["N", 0.8242, 0.3472, 0.917], ["O", 0.813, 0.8345, 0.9119], ["N", 0.8395, 0.1623, 0.9628], ["O", 0.0074, 0.0111, 0.6345], ["O", 0.4948, 0.3818, 0.8486], ["La", 0.942, 0.5376, 0.7375], ["N", 0.4304, 0.6888, 0.7992], ["N", 0.1832, 0.046, 0.6887], ["O", 0.011, 0.0171, 0.9641], ["O", 0.0141, 0.1871, 0.7086], ["O", 0.7277, 0.4193, 0.7079], ["O", 0.3403, 0.908, 0.6918], ["La", 0.2545, 0.1858, 0.8638], ["O", 0.3246, 0.1694, 0.9652], ["N", 0.6625, 0.3225, 0.9634], ["O", 0.9889, 0.1451, 0.8451], ["La", 0.195, 0.6592, 0.6715], ["O", 0.2959, 0.3462, 0.911], ["Ta", 0.0205, 0.7428, 0.8634], ["Ta", 0.7, 0.1657, 0.9385], ["La", 0.0108, 0.0036, 0.8017], ["O", 0.6604, 0.5023, 0.9129], ["O", 0.6916, 0.8399, 0.6336], ["La", 0.0762, 0.4167, 0.9276], ["O", 0.5489, 0.2554, 0.7977], ["O", 0.5132, 0.0211, 0.9621], ["O", 0.0166, 0.5044, 0.6346], ["O", 0.1675, 0.3186, 0.9639], ["O", 0.3727, 0.3321, 0.772], ["N", 0.4038, 0.4133, 0.6887], ["La", 0.1281, 0.2158, 0.6643], ["Ta", 0.5003, 0.3523, 0.6559], ["N", 0.3245, 0.669, 0.9558], ["Ta", 0.3313, 0.0149, 0.6577], ["Ta", 0.3492, 0.15, 0.7771], ["O", 0.0651, 0.771, 0.7152]]}, "structure_after_r2scan": {"lattice_angstrom": [[9.228, 5.328, 0.0], [-9.228, 5.328, 0.0], [0.0, 0.0, 45.803]], "sites_fractional": [["Si", 0.001, 0.5018, 0.599], ["Si", 0.1636, 0.834, 0.6002], ["Si", 0.9977, 0.0005, 0.5994], ["Si", 0.1674, 0.3363, 0.5898], ["Si", 0.3354, 0.6717, 0.6004], ["Si", 0.3342, 0.1705, 0.5977], ["Si", 0.5022, 0.502, 0.5976], ["Si", 0.6715, 0.8341, 0.5993], ["Si", 0.499, 0.0028, 0.6001], ["Si", 0.6663, 0.3382, 0.5989], ["Si", 0.8336, 0.6647, 0.5982], ["Si", 0.8356, 0.164, 0.5994], ["C", 0.1679, 0.6688, 0.5858], ["C", 0.3317, 0.0013, 0.5851], ["C", 0.1655, 0.1672, 0.5846], ["C", 0.335, 0.5045, 0.5849], ["C", 0.5025, 0.8358, 0.5861], ["C", 0.4992, 0.3349, 0.5836], ["C", 0.6675, 0.667, 0.5845], ["C", 0.8345, 0.0004, 0.5844], ["C", 0.6688, 0.1689, 0.5862], ["C", 0.8353, 0.5001, 0.5843], ["C", 0.9995, 0.8352, 0.5851], ["C", 0.9993, 0.3341, 0.5844], ["Si", 0.1669, 0.6679, 0.5442], ["Si", 0.3333, 0.0, 0.5439], ["Si", 0.1661, 0.1656, 0.5425], ["Si", 0.3342, 0.5017, 0.5426], ["Si", 0.5004, 0.8342, 0.5443], ["Si", 0.5005, 0.3333, 0.5431], ["Si", 0.6672, 0.6667, 0.5436], ["Si", 0.8328, 0.9992, 0.5436], ["Si", 0.6667, 0.1665, 0.5443], ["Si", 0.8338, 0.5002, 0.5435], ["Si", 0.9996, 0.8334, 0.5439], ["Si", 0.9989, 0.3333, 0.5425], ["C", 0.1667, 0.5, 0.5297], ["C", 0.3333, 0.8333, 0.5297], ["C", 0.1667, 1.0, 0.5297], ["C", 0.3333, 0.3333, 0.5297], ["C", 0.5, 0.6667, 0.5297], ["C", 0.5, 0.1667, 0.5297], ["C", 0.6667, 0.5, 0.5297], ["C", 0.8333, 0.8333, 0.5297], ["C", 0.6667, 1.0, 0.5297], ["C", 0.8333, 0.3333, 0.5297], ["C", 0.0, 0.6667, 0.5297], ["C", 0.0, 0.1667, 0.5297], ["Si", 0.1667, 0.5, 0.4884], ["Si", 0.3333, 0.8333, 0.4884], ["Si", 0.1667, 1.0, 0.4884], ["Si", 0.3333, 0.3333, 0.4884], ["Si", 0.5, 0.6667, 0.4884], ["Si", 0.5, 0.1667, 0.4884], ["Si", 0.6667, 0.5, 0.4884], ["Si", 0.8333, 0.8333, 0.4884], ["Si", 0.6667, 1.0, 0.4884], ["Si", 0.8333, 0.3333, 0.4884], ["Si", 0.0, 0.6667, 0.4884], ["Si", 0.0, 0.1667, 0.4884], ["C", 0.1667, 0.6667, 0.4746], ["C", 0.3333, 0.0, 0.4746], ["C", 0.1667, 0.1667, 0.4746], ["C", 0.3333, 0.5, 0.4746], ["C", 0.5, 0.8333, 0.4746], ["C", 0.5, 0.3333, 0.4746], ["C", 0.6667, 0.6667, 0.4746], ["C", 0.8333, 0.0, 0.4746], ["C", 0.6667, 0.1667, 0.4746], ["C", 0.8333, 0.5, 0.4746], ["C", 0.0, 0.8333, 0.4746], ["C", 0.0, 0.3333, 0.4746], ["Si", 0.1667, 0.6667, 0.4334], ["Si", 0.3333, 0.0, 0.4334], ["Si", 0.1667, 0.1667, 0.4334], ["Si", 0.3333, 0.5, 0.4334], ["Si", 0.5, 0.8333, 0.4334], ["Si", 0.5, 0.3333, 0.4334], ["Si", 0.6667, 0.6667, 0.4334], ["Si", 0.8333, 0.0, 0.4334], ["Si", 0.6667, 0.1667, 0.4334], ["Si", 0.8333, 0.5, 0.4334], ["Si", 0.0, 0.8333, 0.4334], ["Si", 0.0, 0.3333, 0.4334], ["C", 1.0, 0.5, 0.4198], ["C", 0.1667, 0.8333, 0.4198], ["C", 0.0, 0.0, 0.4198], ["C", 0.1667, 0.3333, 0.4198], ["C", 0.3333, 0.6667, 0.4198], ["C", 0.3333, 0.1667, 0.4198], ["C", 0.5, 0.5, 0.4198], ["C", 0.6667, 0.8333, 0.4198], ["C", 0.5, 1.0, 0.4198], ["C", 0.6667, 0.3333, 0.4198], ["C", 0.8333, 0.6667, 0.4198], ["C", 0.8333, 0.1667, 0.4198], ["Si", 1.0, 0.5, 0.3784], ["Si", 0.1667, 0.8333, 0.3784], ["Si", 0.0, 0.0, 0.3784], ["Si", 0.1667, 0.3333, 0.3784], ["Si", 0.3333, 0.6667, 0.3784], ["Si", 0.3333, 0.1667, 0.3784], ["Si", 0.5, 0.5, 0.3784], ["Si", 0.6667, 0.8333, 0.3784], ["Si", 0.5, 1.0, 0.3784], ["Si", 0.6667, 0.3333, 0.3784], ["Si", 0.8333, 0.6667, 0.3784], ["Si", 0.8333, 0.1667, 0.3784], ["C", 0.1667, 0.6667, 0.3646], ["C", 0.3333, 0.0, 0.3646], ["C", 0.1667, 0.1667, 0.3646], ["C", 0.3333, 0.5, 0.3646], ["C", 0.5, 0.8333, 0.3646], ["C", 0.5, 0.3333, 0.3646], ["C", 0.6667, 0.6667, 0.3646], ["C", 0.8333, 0.0, 0.3646], ["C", 0.6667, 0.1667, 0.3646], ["C", 0.8333, 0.5, 0.3646], ["C", 0.0, 0.8333, 0.3646], ["C", 0.0, 0.3333, 0.3646], ["H", 0.1667, 0.6667, 0.3413], ["H", 0.3333, 0.0, 0.3413], ["H", 0.1667, 0.1667, 0.3413], ["H", 0.3333, 0.5, 0.3413], ["H", 0.5, 0.8333, 0.3413], ["H", 0.5, 0.3333, 0.3413], ["H", 0.6667, 0.6667, 0.3413], ["H", 0.8333, 0.0, 0.3413], ["H", 0.6667, 0.1667, 0.3413], ["H", 0.8333, 0.5, 0.3413], ["H", 0.0, 0.8333, 0.3413], ["H", 0.0, 0.3333, 0.3413], ["Si", 0.9966, 0.5001, 0.9986], ["Si", 0.1633, 0.8321, 0.0008], ["Si", 0.0012, 0.9994, 0.0006], ["Si", 0.167, 0.33, 0.9998], ["Si", 0.3303, 0.6645, 0.9952], ["Si", 0.3332, 0.1653, 0.0017], ["Si", 0.4973, 0.4945, 0.001], ["Si", 0.669, 0.8329, 0.0013], ["Si", 0.4996, 0.0004, 0.9993], ["Si", 0.6647, 0.3302, 0.0003], ["Si", 0.8298, 0.6612, 0.9998], ["Si", 0.8352, 0.1657, 0.0003], ["C", 0.1654, 0.6648, 0.0123], ["C", 0.3332, 0.9983, 0.0139], ["C", 0.1662, 0.1648, 0.0145], ["C", 0.3311, 0.4993, 0.0127], ["C", 0.4986, 0.8318, 0.0118], ["C", 0.4996, 0.33, 0.0146], ["C", 0.6654, 0.6644, 0.0139], ["C", 0.8352, 0.0, 0.0141], ["C", 0.6668, 0.1642, 0.0136], ["C", 0.8317, 0.4973, 0.014], ["C", 0.996, 0.8306, 0.0135], ["C", 0.0009, 0.3342, 0.0126], ["Si", 0.1666, 0.6657, 0.0541], ["Si", 0.3337, 0.9996, 0.055], ["Si", 0.1665, 0.1664, 0.0553], ["Si", 0.3324, 0.5004, 0.0542], ["Si", 0.4988, 0.8324, 0.054], ["Si", 0.5001, 0.3327, 0.0553], ["Si", 0.6665, 0.6661, 0.055], ["Si", 0.8338, 0.0002, 0.0552], ["Si", 0.6666, 0.166, 0.0549], ["Si", 0.8332, 0.4995, 0.0549], ["Si", 0.9987, 0.8325, 0.0549], ["Si", 0.0003, 0.334, 0.0545], ["C", 0.1667, 0.5, 0.0686], ["C", 0.3333, 0.8333, 0.0686], ["C", 0.1667, 1.0, 0.0686], ["C", 0.3333, 0.3333, 0.0686], ["C", 0.5, 0.6667, 0.0686], ["C", 0.5, 0.1667, 0.0686], ["C", 0.6667, 0.5, 0.0686], ["C", 0.8333, 0.8333, 0.0686], ["C", 0.6667, 1.0, 0.0686], ["C", 0.8333, 0.3333, 0.0686], ["C", 0.0, 0.6667, 0.0686], ["C", 0.0, 0.1667, 0.0686], ["Si", 0.1667, 0.5, 0.1099], ["Si", 0.3333, 0.8333, 0.1099], ["Si", 0.1667, 1.0, 0.1099], ["Si", 0.3333, 0.3333, 0.1099], ["Si", 0.5, 0.6667, 0.1099], ["Si", 0.5, 0.1667, 0.1099], ["Si", 0.6667, 0.5, 0.1099], ["Si", 0.8333, 0.8333, 0.1099], ["Si", 0.6667, 1.0, 0.1099], ["Si", 0.8333, 0.3333, 0.1099], ["Si", 0.0, 0.6667, 0.1099], ["Si", 0.0, 0.1667, 0.1099], ["C", 0.1667, 0.6667, 0.1237], ["C", 0.3333, 0.0, 0.1237], ["C", 0.1667, 0.1667, 0.1237], ["C", 0.3333, 0.5, 0.1237], ["C", 0.5, 0.8333, 0.1237], ["C", 0.5, 0.3333, 0.1237], ["C", 0.6667, 0.6667, 0.1237], ["C", 0.8333, 0.0, 0.1237], ["C", 0.6667, 0.1667, 0.1237], ["C", 0.8333, 0.5, 0.1237], ["C", 0.0, 0.8333, 0.1237], ["C", 0.0, 0.3333, 0.1237], ["Si", 0.1667, 0.6667, 0.1649], ["Si", 0.3333, 0.0, 0.1649], ["Si", 0.1667, 0.1667, 0.1649], ["Si", 0.3333, 0.5, 0.1649], ["Si", 0.5, 0.8333, 0.1649], ["Si", 0.5, 0.3333, 0.1649], ["Si", 0.6667, 0.6667, 0.1649], ["Si", 0.8333, 0.0, 0.1649], ["Si", 0.6667, 0.1667, 0.1649], ["Si", 0.8333, 0.5, 0.1649], ["Si", 0.0, 0.8333, 0.1649], ["Si", 0.0, 0.3333, 0.1649], ["C", 1.0, 0.5, 0.1785], ["C", 0.1667, 0.8333, 0.1785], ["C", 0.0, 0.0, 0.1785], ["C", 0.1667, 0.3333, 0.1785], ["C", 0.3333, 0.6667, 0.1785], ["C", 0.3333, 0.1667, 0.1785], ["C", 0.5, 0.5, 0.1785], ["C", 0.6667, 0.8333, 0.1785], ["C", 0.5, 1.0, 0.1785], ["C", 0.6667, 0.3333, 0.1785], ["C", 0.8333, 0.6667, 0.1785], ["C", 0.8333, 0.1667, 0.1785], ["Si", 1.0, 0.5, 0.2199], ["Si", 0.1667, 0.8333, 0.2199], ["Si", 0.0, 0.0, 0.2199], ["Si", 0.1667, 0.3333, 0.2199], ["Si", 0.3333, 0.6667, 0.2199], ["Si", 0.3333, 0.1667, 0.2199], ["Si", 0.5, 0.5, 0.2199], ["Si", 0.6667, 0.8333, 0.2199], ["Si", 0.5, 1.0, 0.2199], ["Si", 0.6667, 0.3333, 0.2199], ["Si", 0.8333, 0.6667, 0.2199], ["Si", 0.8333, 0.1667, 0.2199], ["C", 0.1667, 0.6667, 0.2337], ["C", 0.3333, 0.0, 0.2337], ["C", 0.1667, 0.1667, 0.2337], ["C", 0.3333, 0.5, 0.2337], ["C", 0.5, 0.8333, 0.2337], ["C", 0.5, 0.3333, 0.2337], ["C", 0.6667, 0.6667, 0.2337], ["C", 0.8333, 0.0, 0.2337], ["C", 0.6667, 0.1667, 0.2337], ["C", 0.8333, 0.5, 0.2337], ["C", 0.0, 0.8333, 0.2337], ["C", 0.0, 0.3333, 0.2337], ["H", 0.1667, 0.6667, 0.257], ["H", 0.3333, 0.0, 0.257], ["H", 0.1667, 0.1667, 0.257], ["H", 0.3333, 0.5, 0.257], ["H", 0.5, 0.8333, 0.257], ["H", 0.5, 0.3333, 0.257], ["H", 0.6667, 0.6667, 0.257], ["H", 0.8333, 0.0, 0.257], ["H", 0.6667, 0.1667, 0.257], ["H", 0.8333, 0.5, 0.257], ["H", 0.0, 0.8333, 0.257], ["H", 0.0, 0.3333, 0.257], ["N", 0.1314, 0.9857, 0.7589], ["O", 0.0077, 0.1235, 0.915], ["La", 0.7846, 0.0468, 0.744], ["O", 0.9736, 0.1464, 0.7854], ["N", 0.7449, 0.2464, 0.7524], ["O", 0.8366, 0.6588, 0.6334], ["N", 0.401, 0.0622, 0.7429], ["O", 0.5188, 0.8509, 0.8429], ["O", 0.2255, 0.0463, 0.8168], ["Ta", 0.585, 0.1851, 0.7204], ["La", 0.9075, 0.8125, 0.6676], ["Ta", 0.0056, 0.2611, 0.8243], ["N", 0.7557, 0.5826, 0.8525], ["O", 0.2224, 0.0406, 0.9105], ["Ta", 0.7106, 0.2659, 0.7926], ["Ta", 0.1984, 0.9384, 0.7218], ["N", 0.6527, 0.3519, 0.6356], ["O", 0.8724, 0.3277, 0.8196], ["La", 0.1603, 0.3081, 0.754], ["O", 0.9954, 0.4441, 0.6965], ["O", 0.6906, 0.8397, 0.9654], ["La", 0.2913, 0.8433, 0.9324], ["Ta", 0.4925, 0.5679, 0.7069], ["N", 0.6859, 0.0036, 0.9138], ["Ta", 0.5777, 0.4897, 0.8739], ["N", 0.5146, 0.625, 0.8775], ["O", 0.0095, 0.8653, 0.8596], ["Ta", 0.8285, 0.9766, 0.9355], ["O", 0.8216, 0.6395, 0.9641], ["La", 0.2922, 0.5886, 0.8454], ["O", 0.1029, 0.3464, 0.8608], ["O", 0.4961, 0.4825, 0.9661], ["N", 0.4836, 0.0054, 0.6375], ["O", 0.177, 0.3921, 0.8065], ["N", 0.6625, 0.0801, 0.7027], ["O", 0.8571, 0.1689, 0.6346], ["Ta", 0.3771, 0.6643, 0.7571], ["O", 0.3401, 0.6701, 0.636], ["O", 0.6794, 0.0662, 0.7978], ["O", 0.9821, 0.4971, 0.9623], ["O", 0.9714, 0.6409, 0.908], ["O", 0.5341, 0.8608, 0.7577], ["La", 0.7272, 0.8652, 0.8678], ["N", 0.4612, 0.5446, 0.7486], ["O", 0.6779, 0.7179, 0.6949], ["N", 0.1622, 0.8411, 0.638], ["O", 0.4897, 0.4928, 0.6331], ["Ta", 0.575, 0.8558, 0.8038], ["O", 0.389, 0.6661, 0.7029], ["La", 0.5216, 0.6372, 0.9341], ["Ta", 0.1944, 0.1597, 0.9374], ["N", 0.3275, 0.1812, 0.6359], ["O", 0.4799, 0.1873, 0.6835], ["La", 0.5544, 0.8696, 0.6685], ["O", 0.7535, 0.4674, 0.7843], ["O", 0.0971, 0.6441, 0.8514], ["La", 0.8028, 0.3024, 0.6654], ["O", 0.1731, 0.5534, 0.7508], ["La", 0.5593, 0.4942, 0.7986], ["Ta", 0.7964, 0.4827, 0.9373], ["O", 0.1596, 0.8425, 0.9655], ["N", 0.7135, 0.7988, 0.8064], ["N", 0.8147, 0.3301, 0.9152], ["O", 0.7926, 0.8169, 0.9122], ["N", 0.8371, 0.157, 0.9619], ["O", 0.0065, 0.0132, 0.6351], ["O", 0.4338, 0.3546, 0.8478], ["La", 0.915, 0.5095, 0.737], ["N", 0.3973, 0.6583, 0.7979], ["N", 0.1648, 0.0271, 0.6901], ["O", 0.0069, 0.012, 0.9639], ["O", 0.0041, 0.1678, 0.7163], ["O", 0.7024, 0.3923, 0.709], ["O", 0.3228, 0.8879, 0.6911], ["La", 0.1966, 0.1479, 0.8671], ["O", 0.3249, 0.1648, 0.9658], ["N", 0.6723, 0.3242, 0.9627], ["O", 0.9634, 0.0763, 0.8412], ["La", 0.1652, 0.6395, 0.6716], ["O", 0.2817, 0.317, 0.9113], ["Ta", 0.9559, 0.6745, 0.8683], ["Ta", 0.6917, 0.1619, 0.9392], ["La", 0.9774, 0.9213, 0.8045], ["O", 0.6392, 0.4768, 0.9127], ["O", 0.6885, 0.8367, 0.6346], ["La", 0.0544, 0.3778, 0.9264], ["O", 0.5181, 0.2111, 0.8009], ["O", 0.503, 0.0155, 0.9626], ["O", 0.0022, 0.4887, 0.6344], ["O", 0.162, 0.3108, 0.9638], ["O", 0.3471, 0.2893, 0.7749], ["N", 0.3797, 0.3876, 0.6879], ["La", 0.1211, 0.2073, 0.6718], ["Ta", 0.4887, 0.3373, 0.6562], ["N", 0.332, 0.6732, 0.9571], ["Ta", 0.3204, 0.0005, 0.6577], ["Ta", 0.3208, 0.1065, 0.7795], ["O", 0.0434, 0.7421, 0.7127]]}, "definitions": "The barrier for holes is the channel's valence edge less the insulator's, and that for electrons is the insulator's conduction edge less the channel's. By our own rule, the glass's valence edge passes over one filled level for every 20 anions, which in oxides usually puts it 0.2 to 0.7 eV under the highest, and with nitrogen can put it further. Its conduction edge passes over up to as many empty levels that are spread over fewer than ten atoms.", "run_times": ["r²SCAN and HSE06 on the channel's crystal (8 atoms): 8 s on 16 vCPUs (Intel Xeon).", "melt, quench and vibrations of the glass with PET-MAD, 6 runs (93 atoms): 2,244 to 2,349 s each on 4 vCPUs (AMD EPYC).", "r²SCAN relaxation of the glass in the DFT code, 6 runs (93 atoms): 164 to 508 s each on 16 vCPUs (AMD EPYC, Intel Xeon).", "levels of the glass in the DFT code, once with HSE06 and twice with dielectric-dependent PBE0, 6 runs (93 atoms): 208 to 1,402 s each on 16 vCPUs (AMD EPYC, Intel Xeon).", "melt and quench of the insulator on the channel with PET-MAD, 10 runs (266 atoms): 954 to 1,816 s each on 16 vCPUs (AMD EPYC).", "r²SCAN relaxation of the stack in the DFT code, 10 runs (362 atoms): 222 to 765 s each on 16 vCPUs (Intel Xeon)."]}